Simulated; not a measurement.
{"formula": "Cr5B2P", "space_group": "I4/mcm", "property": "magnetic ground state among collinear orders", "method": {"name": "r²SCAN", "program": "dft", "known_error": "On metals of V to Ni other than oxides and halides in our tests, it told rightly whether a magnet has a net moment or is an antiferromagnet in 82 of 96, made strong magnets' net moments 14% too large on average, and gave moments to 13 of 22 that have no magnetic order."}, "notes": ["The moments are spins alone, and a site's is that within a sphere whose radius is about 0.4 of its atom's shortest bond.", "A label such as Cr1 counts that element's sites, in the structure's order.", "The polarisation is averaged over about 0.1 eV.", "Moments that are too large can reverse the polarisation's sign, as they do in iron.", "r²SCAN puts the magnetic metals Cr, Fe and Co too low in energy beside many of their compounds, so one that has been made can seem unstable, most of all where that element is among its competing phases.", "In our tests r²SCAN made most magnetic metals' net moments too large, a few by over half. A weak moment can be several times too large, and even a large one may not be real."], "caution": "Some of these results are doubtful; see the notes after them.", "values": {"magnetic_order": "ferrimagnetic", "kind_of_order_is_decided_in_this_method": false, "net_moment_μB_per_formula_unit": 4.06, "magnetisation_T": 0.59, "site_moments_μB": {"Cr1": -1.22, "Cr2": 1.29, "B": -0.07, "P": -0.06}, "spin_polarisation_at_fermi_level_percent": 13, "list_of_orders": [{"order": "the ground state's order (spins opposed in all of the Cr1–Cr2 pairs at 2.51 Å, none of the Cr2–Cr2 pairs at 2.62 Å and none at 2.71 Å)", "energy_meV_per_magnetic_atom": 0}, {"order": "spins opposed in all of the Cr1–Cr2 pairs at 2.51 Å, all of the Cr2–Cr2 pairs at 2.62 Å and none at 2.71 Å", "energy_meV_per_magnetic_atom": 4.9}, {"order": "spins opposed in half of the Cr1–Cr2 pairs at 2.51 Å, all of the Cr2–Cr2 pairs at 2.62 Å and all at 2.71 Å", "energy_meV_per_magnetic_atom": 7.7}]}, "structure": {"cell": {"a": 5.594, "c": 10.285}, "sites": [["Cr", "4c", 0, 0, 0], ["Cr", "16l", 0.1711, 0.6711, 0.138], ["B", "8h", 0.3836, 0.8836, 0], ["P", "4a", 0, 0, 0.25]], "relaxed_in": "r²SCAN", "starting_structure": "a calculated one from the Materials Project"}, "ground_state": {"method": "r²SCAN", "program": "dft", "energy_above_hull_meV_per_atom": 11}, "notes_on_the_results": {"notes": ["By their coarse meshes of k-points, the list's energies can be several meV off.", "The magnetic order is undecided, since the lowest states are too close to rank with confidence. One of them has opposed spins and no net moment, and the values are for another. Spins are opposed in all of the Cr1–Cr2 pairs at 2.51 Å and in none of the Cr2–Cr2 pairs at 2.62 Å.", "This is the lowest state found from 70 collinear starts. The list's distances and energies, per Cr, are from rougher runs with fewer k-points, on the structure relaxed from parallel spins. Some spins of a parallel start turned over by themselves, so there is no relaxed parallel state to compare with. The list leaves out further states, from +8.2 up."]}}